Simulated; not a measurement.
{"formula": "ZrTa3C4", "space_group": "I4/mmm", "property": "barrier to an atom's migration", "of": {"atom": "C", "mechanism": "vacancy", "path": "the easiest"}, "method": {"name": "r²SCAN in a supercell, on paths from nudged elastic bands in the learned potential PET-MAD", "program": "The DFT code, with UPET 0.3.1 and ASE 3.30 for the paths", "known_error": ""}, "notes": ["The barrier is the least energy, above the lowest form of one isolated vacancy, at which the hops that were found join into an endless path. The energy to make the vacancy, its binding to other defects, and zero-point motion are left out.", "The supercell has 64 atoms and repeats every 9.0 Å, with the crystal's lattice held. The vacancy is neutral, since the crystal is a metal.", "The potential's own figures and the size corrections come from structures that the learned potential PET-MAD relaxed and DFT didn't. The potential was trained on r²SCAN.", "Each energy has its own size correction, for the strain between the defect and its periodic copies, which the potential finds in a cell of 320 atoms.", "An element's sites are numbered in the order in which the structure lists them.", "The search follows a limited number of forms and hops, and can miss a lower path.", "Fixed settings of the search for hops, unless a run says otherwise: BFGS relaxes the defect's forms to 0.015 eV/Å or for 150 steps, whichever comes first. Each hop is first relaxed halfway along, in up to 5 of the roomiest ways past the atoms in between. Only hops that may bear on a barrier, and a few more, get a band, by one of those ways. Another way gets one only if its middle lies below that band's top, so a lower way can be missed. A band starts with 5 to 9 images between its ends, and has springs of 1 eV/Å² and the improved tangent. FIRE moves it to 0.3 eV/Å or for 25 steps, and then, with its top image climbing and looser limits for the others, to 0.04 eV/Å or for 80 steps. A band that passes a resting place is split there. A top image that hasn't settled is then moved on its own, by BFGS. A hop is given up if its ends relax to other places, if over 0.12 eV/Å is left on its top image, or if an atom jumps over 2.2 Å between images. In a larger cell BFGS relaxes each form and saddle to 0.01 eV/Å or for 110 steps, with a saddle kept from moving along its unstable mode, or along its band if none is found. It counts as lost there if its fastest atom's distance to one of its 4 nearest neighbours changes by over 0.3 Å. Any band still running 120 minutes into the search is stopped, and so is any relaxation at 180 minutes.", "Fixed settings of the denser bands in PET-MAD: up to 12 hops that still have no saddle, and may decide the easiest path or the barrier that was asked for, get such bands from two starts, and keep the lower. Those have 7 to 35 images between their ends, whatever number the run has set, and springs of 5 eV/Å². FIRE moves them whole for up to 250 steps, and only then do their top images climb, by BFGS. They are given up 220 minutes into the search, and in this potential the search's other two limits on time are 180 minutes longer than usual.", "Fixed settings of DFT's correction of a hop: it takes up to 10 quasi-Newton steps, which start from the potential's force constants and move no atom over 0.2 Å. They end once the next is predicted to change the energy by under 0.02 eV, or 0.06 after the last that is allowed, and that change is added. A saddle whose first forces reach 0.15 eV/Å (rms) is also tested by a step off it, if any step is left.", "The values leave out spin–orbit coupling."], "structure": {"cell": {"a": 4.518, "c": 9.025}, "sites": [["Zr", "2a", 0, 0, 0], ["Ta", "2b", 0, 0, 0.5], ["Ta", "4d", 0, 0.5, 0.25], ["C", "4c", 0, 0.5, 0], ["C", "4e", 0, 0, 0.2532]], "relaxed_in": "r²SCAN", "starting_structure": "a calculated one, made by putting other elements into a structure from the Materials Project or the Crystallography Open Database and relaxing it with the learned potential PET-OMat"}, "values": {"barrier_eV": 3.09, "path_crosses_the_crystal": "in the ab plane", "hops_calculated_in_DFT": [{"between": "C2 and C2", "length_Å": 3.2, "direction": "along ⟨110⟩", "saddle_above_the_lowest_form_eV": 3.09}, {"between": "C2 and C1", "length_Å": 3.17, "direction": "along ⟨201⟩", "saddle_above_the_lowest_form_eV": 3.31}], "energy_above_the_lowest_form_eV": {"C2": 0.0, "C1": 0.04}, "neighbours_of_the_moving_atom": {"at_the_limiting_saddle": "2 Ta at 1.94 Å and 2 Zr at 2.57 Å", "nearest_other_atom_there": "Ta at 2.70 Å", "nearest_Ta_there_had_they_not_moved": "1.60 Å", "nearest_Ta_when_it_is_on_its_lattice_site": "5 at 2.23 to 2.26 Å"}, "size_correction_in_the_barrier_eV": -0.09, "by_the_learned_potential_alone": {"barrier_eV": 2.63, "energies_along_the_limiting_hop_without_size_correction_eV": [0.0, 1.03, 2.42, 2.72, 2.41, 1.02, 0.0], "limiting_hop_bows_by_Å": 0.0}}, "ground_state": {"method": "r²SCAN", "program": "dft", "energy_above_hull_meV_per_atom": 17, "magnetic_order": "none"}, "notes_on_the_results": {"notes": ["As the potential relaxes it, without DFT, the vacancy is lowest at C2. It is as low at C1.", "On the potential's vacancy and saddle, r²SCAN found forces of 0.25 eV/Å (rms). Relaxing them in r²SCAN moved atoms by up to 0.07 Å. That took 1 step for the vacancy and 2 steps for the saddle.", "Of 10 candidate hops, the potential has a finished band for 2. The search dropped 6 of the 10 beforehand, for lying over about 5 eV halfway or for sliding to another resting place. Those with no finished band include one from C1 to C1, of 3.19 Å along ⟨110⟩, whose roughly relaxed middle lies at 4.56 eV.", "Joining hops into one network in all three directions takes 3.31 eV, by a calculation that rests partly on structures which only the potential relaxed.", "In the supercell the potential has 2.72 eV for the saddle that limits its own easiest path, and on the same structures, with no atom moved, a second potential, PET-OMat, has 3.43 eV."]}, "run_times": {"this_property": ["The learned potential PET-MAD, relaxations and nudged elastic bands for a vacancy's hops, then single points of the smaller cell in PET-OMat (63 atoms, at least 2 paths, minima and saddles relaxed again with 319 atoms): 4.3 min on 16 vCPUs (AMD EPYC).", "The learned potential PET-MAD, finite-difference Hessian to precondition DFT's steps, 4 runs (63 atoms): 61 to 75 s each on 4 vCPUs (AMD EPYC), summing to 4.5 min.", "r²SCAN single point, 14 runs (63 atoms, 75 k-points): 32 to 92 s each on 16 vCPUs (AMD EPYC), summing to 11 min.", "Together these used 4.5 vCPU-hours."]}}